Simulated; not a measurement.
{"formula": "Ca2CoH5", "space_group": "I4mm", "property": "Bader charges", "method": {"name": "r²SCAN, with Bader's analysis of the density", "program": "our DFT code", "known_error": "In our tests on over 100 crystals, our DFT code's and VASP's mean charges of an element differed by 0.01 e in the median, and by about 0.3 e at most, in perchlorates, where our DFT code's match a calculation with all the electrons."}, "notes": ["A Bader charge is not an oxidation state: in a salt it's usually smaller, and in an alloy it also counts how the atoms share the space.", "Our own script averages the atoms' charges, and gives any maximum of the density on a bond between two like atoms of a non-metal or metalloid to those atoms.", "The remaining notes are on the crystal's structure and ground state.", "r²SCAN puts the magnetic metals Cr, Fe and Co too low in energy beside many of their compounds, so this crystal's energy above the hull may be too high."], "caution": "The crystal's structure or ground state is in some doubt; see the notes after the results.", "values": {"mean_charges_e": {"Ca": 1.45, "Co": -0.2, "H": -0.54}, "mean_basin_volumes_Å3": {"Ca": 13.5, "Co": 16.7, "H": 8.4}}, "structure": {"cell": {"a": 4.911, "c": 7.104}, "sites": [["Ca", "4b", 0, 0.5, 0], ["Co", "2a", 0, 0, 0.2386], ["H", "2a", 0, 0, 0.0112], ["H", "8c", 0.2226, 0.2226, 0.2562]], "relaxed_in": "r²SCAN", "starting_structure": "a calculated one, made by putting other elements into a structure from the Materials Project or the Crystallography Open Database and relaxing it with the learned potential PET-OMat"}, "ground_state": {"method": "r²SCAN", "program": "our DFT code", "energy_above_hull_meV_per_atom": 21, "magnetic_order": "none"}, "notes_on_the_results": {"notes": ["The remaining notes are on the crystal's structure and ground state.", "In r²SCAN, a gap as narrow as this crystal's is often half the real one, or less."]}, "run_times": {"this_property": ["Our DFT code, r²SCAN single point with Bader charges (8 atoms, 432 k-points): 13 s on 4 vCPUs (Intel Xeon)."]}}